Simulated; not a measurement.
{"material": "P6₃/mmc Ti₂AlN(0001) on Pnma Ni₂Si(100)", "family": "joints between two conductors", "design": {"substrate": "Ni2Si", "film": "Ti2AlN", "fit": 1}, "method": "One abrupt interface between two stoichiometric slabs in vacuum, at 0 K, with the film strained to the substrate. Indices are on the axes of each space group's standard setting. Each crystal was relaxed beforehand in r²SCAN+rVV10 in VASP. The learned potential PET-MAD ranked its faces and endings, and with D3 chose the arrangement, and but for magnetic metals and some other magnets set the film's thinning and inner displacements and each slab's far face, which DFT holds as they are. r²SCAN+rVV10 in our DFT code (PAW, 480 eV, dipole correction) relaxed up to 6 Å on each side of the interface, and the same atoms of each slab alone, for up to three pairs of endings. The values are those of the pair with the highest work of separation less the cost of its two cuts, which is the potential's less what the bare slabs gain in DFT.", "check_against_measurements": {"summary": "The works were compared with published values for 30 pairs. The 6 pairs of solid elements, whose values rest on estimated surface energies, were 0.27 J/m² off (root mean square), but the 24 of a metal on a carbide, nitride or boride, mostly measured as liquid drops and then raised by 28% (the median by which the solid metals' calculated surface energies exceed their liquids' measured surface tensions), were 1.3 J/m² too high on average, and their differences hardly beat predicting none (1.15 against 1.26 J/m²). The work functions of 41 faces, nearly all of elements, were 0.31 eV off, and 0.11 eV too low on average. Works between other compounds, and the distance, are unchecked. About a fifth of the library was added after this comparison: most of its magnets, ordered alloys and semimetals, every crystal of over 24 atoms, and those with Pr, Nd or a noble gas.", "properties": {"work of separation": {"bar": "missed, with an error in a change of 1.18 J/m², against a bar of 0.45 and 1.44 for predicting no change", "least_change_taken_as_resolved": "1.45 J/m²"}, "contact potential": {"bar": "missed, with an error in a change of 0.41 eV, against a bar of 0.30 and 0.82 for predicting no change", "least_change_taken_as_resolved": "0.45 eV"}}}, "warnings": ["Nothing tests how far the two crystals would react in time, or whether this interface could be grown. Other faces, endings or oxygen contents can give very different values."], "substrate": {"formula": "Ni2Si", "space_group": "Pnma", "lattice_lengths_A": [4.913, 3.698, 6.996], "face": "(100)", "cells_in_the_ending": 1, "outer_planes_before_relaxing": "Ni, Ni at 0.4 Å, NiSi at 1.1 Å, NiSi at 1.7 Å", "on_the_relaxed_bare_face": "each element's outermost atom lies at a depth of 0.0 Å for Ni and 0.8 Å for Si", "bare_work_function_eV": 4.57}, "film": {"formula": "Ti2AlN", "space_group": "P6_3/mmc", "lattice_lengths_A": [2.975, 2.975, 13.605], "face": "(0001)", "cells_in_the_ending": 1, "outer_planes_before_relaxing": "Ti, N at 1.2 Å, Ti at 2.3 Å", "on_the_relaxed_bare_face": "each element's outermost atom lies at a depth of 0.0 Å for Ti, 1.1 Å for N and 4.5 Å for Al", "note": "The lattice lengths are the unstrained crystal's, and the bare levels the strained film's.", "bare_work_function_eV": 4.89}, "fit": "10 cells of Ti₂AlN(0001) on 3 of Ni₂Si(100), with [5-4-10] along [011], in 77.6 Å² and 170 atoms; the film is strained by +4.1% and −2.7% in the plane and −0.3% along its normal", "values": {"work_of_separation_J_per_m2": 4.79, "shortest_distance_across_A": 2.22, "contact_potential_eV": 0.31}, "standard_errors": {"work_of_separation_J_per_m2": 0.07, "contact_potential_eV": 0.13, "shortest_distance_across_A": 0.06}, "definitions": {"work_of_separation_J_per_m2": "The energy to part the interface into two relaxed slabs, with the film still strained.", "shortest_distance_across_A": "The shortest distance between an atom of the substrate and one of the film.", "contact_potential_eV": "The film's work function less the substrate's, on the bare faces that join.", "standard_errors": "Rough allowances for tied endings, a field in a slab, charge in r²SCAN's bands or a semimetal's gap on the k-mesh. They aren't statistical, and leave out the method's own error."}, "search": ["the learned potential PET-MAD, with D3's dispersion, relaxed 96 placings of 6 pairs of endings, and has a work of separation of 5.32 J/m² for this one", "Ni₂Si ends, before relaxing and in one cell of its face, in Ni, Ni at 0.4 Å, NiSi at 1.1 Å, NiSi at 1.7 Å", "Ti₂AlN ends, before relaxing and in one cell of its face, in Ti, N at 1.2 Å, Ti at 2.3 Å"], "other_endings": ["in the same DFT with Ni₂Si ending in Ni, NiSi at 0.7 Å, NiSi at 1.3 Å, Ni at 2.0 Å, which ranks 0.06 J/m² behind: contact potential +0.06 eV and work of separation 4.64 J/m², with a bare work function of 4.82 eV for Ni₂Si and Ti–Ni nearest across (its joined cell's furthest atom, of Ni, moved 1.05 Å)", "in the same DFT with Ni₂Si ending in NiSi, NiSi at 0.7 Å, Ni at 1.4 Å, Ni at 1.8 Å, which ranks 0.10 J/m² behind: contact potential +0.25 eV and work of separation 4.69 J/m², with a bare work function of 4.64 eV for Ni₂Si and Ti–Ni nearest across (its joined cell's furthest atom, of Ni, moved 0.46 Å)", "another pair of endings ties with the first, in this ranking or in the potential's alone, so its values could have come first"], "bonding": "shortest distance across 2.22 Å (Ti–Ni, the film's atom first); contacts within 1.17 times their covalent radii and 0.7 Å of both atoms' shortest: Ti–Ni 25.8 per nm² at 2.22–3.28 Å, Ti–Si 11.6 per nm² at 2.79–3.09 Å", "structure": {"cell_A": [[3.698, 6.996, 0.0], [-7.396, 6.996, 0.0], [0.0, 0.0, 38.4]], "symbols": "Ni Si Si Ni Ni Ni Ni Si Si Ni Ni Ni Ni Si Si Ni Ni Ni Ni Si Si Ni Ni Ni Ni Si Si Ni Ni Ni Ni Si Si Ni Ni Ni Ni Si Si Ni Ni Ni Ni Si Si Ni Ni Ni Ni Si Si Ni Ni Ni Ni Si Si Ni Ni Ni Ni Si Si Ni Ni Ni Ni Si Si Ni Ni Ni Ni Si Si Ni Ni Ni Ni Si Si Ni Ni Ni Ni Si Si Ni Ni Ni Al Ti N Ti Al Ti N Ti Al Ti N Ti Al Ti N Ti Al Ti N Ti Al Ti N Ti Al Ti N Ti Al Ti N Ti Al Ti N Ti Al Ti N Ti Al Ti N Ti Al Ti N Ti Al Ti N Ti Al Ti N Ti Al Ti N Ti Al Ti N Ti Al Ti N Ti Al Ti N Ti Al Ti N Ti Al Ti N Ti", "substrate_atoms": 90, "positions_from_the_learned_potential_A": [[-2.77, 7.45, 7.14], [-2.77, 9.73, 7.22], [-4.62, 6.28, 7.6], [-0.92, 10.98, 7.73], [-0.92, 8.61, 8.29], [-2.77, 12.43, 8.69], [-2.77, 10.05, 9.49], [-2.77, 7.74, 9.45], [-0.92, 11.26, 10.0], [-4.62, 6.56, 10.08], [-0.93, 8.96, 10.79], [-2.77, 11.97, 11.19], [-2.77, 7.41, 11.76], [-2.77, 9.7, 11.97], [-4.62, 6.2, 12.37], [-0.92, 10.91, 12.56], [-0.95, 8.45, 13.22], [-2.75, 12.54, 13.63], [-2.78, 10.05, 14.18], [-2.81, 7.79, 14.45], [-0.9, 11.27, 14.8], [-4.6, 6.51, 15.19], [-0.95, 9.17, 15.74], [-2.71, 11.8, 16.0], [-2.79, 7.51, 16.66], [-2.7, 9.69, 17.57], [-4.75, 6.27, 17.64], [-0.85, 10.93, 17.86], [-0.87, 8.22, 18.04], [-2.99, 12.22, 18.27], [-6.47, 7.45, 7.14], [0.92, 2.73, 7.22], [2.77, 6.28, 7.6], [-4.62, 10.98, 7.73], [-4.62, 8.61, 8.29], [0.93, 5.44, 8.69], [0.92, 3.05, 9.49], [-6.47, 7.74, 9.45], [-4.62, 11.26, 10.0], [2.77, 6.56, 10.08], [-4.62, 8.96, 10.79], [0.92, 4.97, 11.19], [-6.47, 7.41, 11.76], [0.92, 2.7, 11.97], [2.77, 6.2, 12.37], [-4.62, 10.91, 12.56], [-4.62, 8.43, 13.19], [0.93, 5.53, 13.61], [0.92, 3.05, 14.19], [-6.43, 7.79, 14.45], [-4.62, 11.25, 14.88], [2.79, 6.58, 14.97], [-4.64, 9.01, 15.61], [0.84, 4.82, 15.97], [-6.47, 7.36, 16.66], [0.85, 2.62, 17.37], [2.72, 6.14, 17.19], [-4.68, 10.84, 17.31], [-4.64, 8.49, 18.02], [0.92, 5.27, 18.26], [0.92, 7.45, 7.14], [-2.77, 2.73, 7.22], [-0.92, 6.28, 7.6], [-0.92, 3.98, 7.73], [-0.92, 1.61, 8.29], [-2.77, 5.44, 8.69], [-2.77, 3.05, 9.49], [0.93, 7.74, 9.45], [-0.92, 4.26, 10.0], [-0.92, 6.56, 10.08], [-0.93, 1.97, 10.79], [-2.77, 4.97, 11.19], [0.92, 7.41, 11.76], [-2.77, 2.7, 11.97], [-0.92, 6.2, 12.37], [-0.92, 3.92, 12.56], [-0.9, 1.46, 13.21], [-2.79, 5.54, 13.65], [-2.78, 3.03, 14.18], [0.93, 7.79, 14.38], [-0.97, 4.26, 14.79], [-0.94, 6.59, 14.99], [-0.92, 2.11, 15.7], [-2.77, 4.69, 16.09], [0.93, 7.4, 16.59], [0.89, 9.56, 17.44], [-0.89, 6.08, 17.18], [-1.03, 3.84, 17.82], [-0.88, 1.25, 18.03], [-2.72, 5.67, 18.26], [-2.84, 8.86, 31.26], [-1.15, 9.32, 29.04], [-2.39, 10.48, 27.88], [-2.89, 8.85, 26.72], [-1.19, 9.31, 24.52], [-2.91, 8.86, 22.31], [-2.41, 10.5, 21.2], [-1.16, 9.36, 20.08], [-2.1, 6.06, 31.26], [-0.41, 6.52, 29.04], [-1.65, 7.68, 27.88], [-2.15, 6.05, 26.72], [-0.45, 6.52, 24.52], [-2.14, 6.06, 22.33], [-1.66, 7.69, 21.18], [-0.46, 6.5, 19.96], [-0.62, 10.96, 31.26], [-2.63, 4.42, 29.04], [-3.87, 5.59, 27.88], [-0.67, 10.95, 26.72], [-2.67, 4.42, 24.52], [-0.66, 10.95, 22.37], [-3.81, 5.61, 21.23], [-2.62, 4.37, 20.09], [0.86, 5.36, 31.26], [2.55, 5.82, 29.04], [1.31, 6.98, 27.88], [0.81, 5.35, 26.72], [2.51, 5.82, 24.52], [0.81, 5.35, 22.29], [1.29, 6.98, 21.14], [2.54, 5.84, 19.99], [-1.36, 3.27, 31.26], [0.33, 3.72, 29.04], [-0.91, 4.89, 27.88], [-1.41, 3.25, 26.72], [0.29, 3.72, 24.52], [-1.4, 3.24, 22.33], [-0.9, 4.87, 21.16], [0.32, 3.69, 19.99], [0.12, 8.16, 31.26], [1.81, 8.62, 29.04], [0.57, 9.78, 27.88], [0.07, 8.15, 26.72], [1.77, 8.61, 24.52], [0.06, 8.13, 22.32], [0.54, 9.76, 21.23], [1.76, 8.62, 20.04], [-5.8, 9.56, 31.26], [-4.11, 10.02, 29.04], [2.05, 4.19, 27.88], [-5.85, 9.55, 26.72], [-4.15, 10.01, 24.52], [-5.86, 9.55, 22.27], [2.05, 4.19, 21.13], [-4.1, 10.05, 19.97], [3.08, 7.46, 31.26], [-6.33, 7.92, 29.04], [-0.17, 2.09, 27.88], [3.03, 7.45, 26.72], [-6.36, 7.92, 24.52], [3.03, 7.45, 22.29], [-0.17, 2.06, 21.14], [-6.32, 7.86, 19.89], [-5.06, 6.76, 31.26], [-3.37, 7.22, 29.04], [-4.61, 8.38, 27.88], [-5.11, 6.75, 26.72], [-3.41, 7.22, 24.52], [-5.1, 6.79, 22.32], [-4.61, 8.4, 21.15], [-3.35, 7.27, 19.98], [-3.58, 11.66, 31.26], [-1.89, 12.12, 29.04], [-3.13, 13.28, 27.88], [-3.63, 11.65, 26.72], [-1.93, 12.11, 24.52], [-3.64, 11.66, 22.31], [-3.11, 13.29, 21.18], [-1.79, 12.12, 20.14]], "relaxed_positions_A": [[-2.77, 7.45, 7.14], [-2.77, 9.73, 7.22], [-4.62, 6.28, 7.6], [-0.92, 10.98, 7.73], [-0.92, 8.61, 8.29], [-2.77, 12.43, 8.69], [-2.77, 10.05, 9.49], [-2.77, 7.74, 9.45], [-0.92, 11.26, 10.0], [-4.62, 6.56, 10.08], [-0.93, 8.96, 10.79], [-2.77, 11.97, 11.19], [-2.77, 7.41, 11.76], [-2.77, 9.7, 11.97], [-4.62, 6.2, 12.37], [-0.92, 10.91, 12.56], [-0.94, 8.41, 13.25], [-2.75, 12.61, 13.66], [-2.77, 10.07, 14.17], [-2.8, 7.84, 14.57], [-0.91, 11.29, 14.81], [-4.6, 6.53, 15.26], [-0.93, 9.18, 15.76], [-2.72, 11.8, 16.04], [-2.78, 7.51, 16.75], [-2.71, 9.7, 17.61], [-4.74, 6.27, 17.71], [-0.84, 10.92, 17.91], [-0.87, 8.26, 18.09], [-2.97, 12.18, 18.32], [-6.47, 7.45, 7.14], [0.92, 2.73, 7.22], [2.77, 6.28, 7.6], [-4.62, 10.98, 7.73], [-4.62, 8.61, 8.29], [0.93, 5.44, 8.69], [0.92, 3.05, 9.49], [-6.47, 7.74, 9.45], [-4.62, 11.26, 10.0], [2.77, 6.56, 10.08], [-4.62, 8.96, 10.79], [0.92, 4.97, 11.19], [-6.47, 7.41, 11.76], [0.92, 2.7, 11.97], [2.77, 6.2, 12.37], [-4.62, 10.91, 12.56], [-4.62, 8.39, 13.24], [0.93, 5.59, 13.64], [0.92, 3.07, 14.18], [-6.44, 7.82, 14.56], [-4.62, 11.26, 14.88], [2.79, 6.57, 15.06], [-4.64, 9.06, 15.66], [0.83, 4.8, 16.02], [-6.47, 7.36, 16.74], [0.87, 2.62, 17.43], [2.73, 6.16, 17.3], [-4.68, 10.86, 17.38], [-4.63, 8.51, 18.08], [0.92, 5.29, 18.31], [0.92, 7.45, 7.14], [-2.77, 2.73, 7.22], [-0.92, 6.28, 7.6], [-0.92, 3.98, 7.73], [-0.92, 1.61, 8.29], [-2.77, 5.44, 8.69], [-2.77, 3.05, 9.49], [0.93, 7.74, 9.45], [-0.92, 4.26, 10.0], [-0.92, 6.56, 10.08], [-0.93, 1.97, 10.79], [-2.77, 4.97, 11.19], [0.92, 7.41, 11.76], [-2.77, 2.7, 11.97], [-0.92, 6.2, 12.37], [-0.92, 3.92, 12.56], [-0.9, 1.42, 13.24], [-2.79, 5.6, 13.68], [-2.79, 3.06, 14.17], [0.92, 7.83, 14.5], [-0.97, 4.28, 14.79], [-0.94, 6.59, 15.07], [-0.94, 2.14, 15.72], [-2.76, 4.71, 16.11], [0.94, 7.38, 16.68], [0.9, 9.58, 17.45], [-0.89, 6.1, 17.26], [-1.02, 3.84, 17.86], [-0.88, 1.3, 18.08], [-2.73, 5.63, 18.31], [-2.86, 8.86, 31.36], [-1.17, 9.32, 29.13], [-2.41, 10.48, 27.97], [-2.9, 8.85, 26.82], [-1.2, 9.32, 24.62], [-2.9, 8.86, 22.39], [-2.4, 10.5, 21.27], [-1.16, 9.36, 20.15], [-2.12, 6.07, 31.36], [-0.43, 6.52, 29.13], [-1.67, 7.69, 27.97], [-2.17, 6.05, 26.82], [-0.46, 6.52, 24.62], [-2.12, 6.06, 22.4], [-1.65, 7.69, 21.24], [-0.45, 6.51, 20.02], [-0.64, 10.96, 31.36], [-2.65, 4.42, 29.13], [-3.89, 5.59, 27.97], [-0.69, 10.95, 26.82], [-2.68, 4.42, 24.62], [-0.65, 10.95, 22.44], [-3.81, 5.62, 21.3], [-2.63, 4.39, 20.16], [0.84, 5.37, 31.36], [2.53, 5.82, 29.13], [1.29, 6.99, 27.97], [0.79, 5.35, 26.82], [2.49, 5.82, 24.62], [0.82, 5.35, 22.37], [1.29, 6.98, 21.2], [2.55, 5.83, 20.06], [-1.38, 3.27, 31.36], [0.31, 3.72, 29.13], [-0.93, 4.89, 27.97], [-1.43, 3.25, 26.82], [0.28, 3.72, 24.62], [-1.39, 3.24, 22.39], [-0.9, 4.87, 21.22], [0.31, 3.7, 20.04], [0.1, 8.16, 31.36], [1.79, 8.62, 29.13], [0.55, 9.78, 27.97], [0.05, 8.15, 26.82], [1.75, 8.62, 24.62], [0.07, 8.13, 22.39], [0.55, 9.77, 21.28], [1.75, 8.62, 20.08], [-5.81, 9.56, 31.36], [-4.13, 10.02, 29.13], [2.03, 4.19, 27.97], [-5.86, 9.55, 26.82], [-4.16, 10.01, 24.62], [-5.84, 9.55, 22.34], [2.05, 4.2, 21.19], [-4.11, 10.05, 20.02], [3.06, 7.46, 31.36], [-6.35, 7.92, 29.13], [-0.19, 2.09, 27.97], [3.01, 7.45, 26.82], [-6.38, 7.92, 24.62], [3.04, 7.46, 22.36], [-0.17, 2.06, 21.19], [-6.33, 7.87, 19.98], [-5.07, 6.76, 31.36], [-3.39, 7.22, 29.13], [-4.63, 8.38, 27.97], [-5.12, 6.75, 26.82], [-3.42, 7.22, 24.62], [-5.08, 6.79, 22.4], [-4.61, 8.41, 21.21], [-3.35, 7.26, 20.05], [-3.6, 11.66, 31.36], [-1.91, 12.12, 29.13], [-3.15, 13.28, 27.97], [-3.64, 11.65, 26.82], [-1.94, 12.11, 24.62], [-3.63, 11.66, 22.39], [-3.1, 13.29, 21.26], [-1.81, 12.12, 20.21]], "largest_force_eV_per_A": 0.014}, "run_times": ["structure search with the learned potential PET-MAD and D3 (170 atoms): 539 s on 16 vCPUs (AMD EPYC).", "r²SCAN+rVV10 relaxation of a slab in our DFT code, 7 runs (80 to 170 atoms): 24 to 415 s each on 16 vCPUs (AMD EPYC, Intel Xeon).", "r²SCAN+rVV10 single point of a slab in our DFT code, 7 runs (80 to 170 atoms): 63 to 446 s each on 16 vCPUs (AMD EPYC, Intel Xeon)."]}